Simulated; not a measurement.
{"step": "CH3CCHC(CH2)O* → CH2CCHC(CH2)O* + H*", "face": "NiAl(100)", "about": "Part of a network of reactions for the thermal atomic layer deposition of NiAl on itself. The slab was cut from the crystal at rev-vdW-DF2's lattice (a = 2.881 Å), and is 8.6 Å thick, with its lowest 57% of atoms held and Al outermost. In rev-vdW-DF2 its surface energy is 26% above that of the lowest face that was tried, (110), at chemical potentials midway between those of the film's equilibria with its two neighbouring solids. In rev-vdW-DF2's tests of this slab with Cl, CO and an adatom, a finer k-mesh than the energies' moved an energy of adsorption by up to 0.02 eV (1.4%), a wider cell (where the site was the same) by 0.007 eV (0.4%), and more held layers by 0.03 eV (1.9%), where the percentages are of those energies' mean size.", "method": "Plane-wave PAW DFT in our DFT code. rev-vdW-DF2 made the structures and vibrations, from starts that learned potentials proposed, and r²SCAN+rVV10, optB88-vdW and RPBE are single points on those structures. optB88-vdW is close kin to rev-vdW-DF2, so their agreement shows little, and RPBE has no dispersion, so it binds large fragments too weakly. A star marks what is adsorbed. Each fragment is alone in its cell on a clean face, where a film that grows is crowded and rough. Energies are electronic, with no zero-point energy unless they say so. The slab is Al48Ni36, with its lowest 48 atoms held, in a cell of 1.00 nm² by 25 Å, with a dipole correction. Its k-mesh is 2×2 shifted for structures and 3×3 shifted for energies, which are extrapolated from a Gaussian smearing of 0.2 eV. Each energy had a search for lower electronic states. rev-vdW-DF2's also tested for a magnet, and the other methods have spin only where it found one. Wavenumbers are with the slab held still, so by the reduced mass the stretch of a bond to one of its atoms is too low, by up to about half where that atom is much the lighter. Reactants and products are each at their lowest found, and apart, from runs that aren't among those timed here. Atoms count as bonded within 1.22 times the sum of their covalent radii plus 0.1 Å, and hollows of different stacking aren't told apart.", "search": "The learned potential PET-MAD began 18 scans and 40 guesses with the bonds half made, and refined the lowest, which it also tried at 24 other places. Another learned potential climbed from 32 copies of the lowest tops. DFT tried 3 of the lowest paths, and a lower one may exist. Moves between sites and conformers are taken to be faster than the step. One calculator jumped between all these structures, which is the likely cause of any warning on its trajectory's energy.", "known_errors": ["Against 15 barriers of small molecules on Ru, Rh, Ir and NiAl, derived from measurements (three are those of functionals that match molecular beams, one of them RPBE), the mean absolute error was 0.41 eV (46% of the mean size) in rev-vdW-DF2, 0.50 (55%) in r²SCAN+rVV10, 0.35 (39%) in optB88-vdW and 0.16 (18%) in RPBE. On average rev-vdW-DF2 put the 7 from the gas 0.56 eV (77%) too low, the 5 splittings on the surface 0.29 eV (31%) too low and the 3 recombinations 0.28 eV (22%) too high. In rev-vdW-DF2, 29 differences between them of over 0.2 eV (0.87 on average) were 58% off, and 86% had the right sign. So rev-vdW-DF2 missed our pass mark (0.2 eV and 25%, with differences under 50% off and 85% right in sign). RPBE met it. Trends between faces are barely tested. No measured case had a halogen, a precursor or a large ligand, or was on Mo or a silicide.", "A random 162 steps were searched again on PET-MAD alone, about three times as hard and from another seed. In rev-vdW-DF2 its top was over 0.1 eV lower (about 14% of a typical barrier) in 24, and that much higher in 11. Only 10 of the lower ones were converged saddles that lead to the products, and those were at most 0.5 eV lower.", "As a test of the program alone, VASP made r²SCAN+rVV10 single points on the same structures for 1099 steps of smaller fragments without spin. Its barriers differed from our DFT code's by a mean 0.004 eV (0.6% of their mean size), and by at most 0.03."], "outcome": "The top is a saddle that was converged on DFT's forces, with a negative curvature along its mode. DFT relaxations from its two sides gave the structures before and after it. Those could stop at 0.05 eV/Å, so either may be a shelf and no true minimum.", "top_above_the_reactants_eV": {"rev-vdW-DF2": 0.67, "r²SCAN+rVV10": 0.65, "optB88-vdW": 0.7, "RPBE": 0.69, "range": "0.05 eV, 7% of their mean size (0.05 eV without RPBE)"}, "reaction_energy_eV": {"rev-vdW-DF2": -0.36, "r²SCAN+rVV10": -0.47, "optB88-vdW": -0.37, "RPBE": -0.32, "range": "0.15 eV, 39% of their mean size (0.11 eV without RPBE)", "signs": "agree"}, "rates": {"about": "By transition-state theory, at kT/h over the highest in free energy of the top and the two sides, with no tunnelling, diffusion or count of equivalent paths. Where two fragments meet, a constant is per site, and is to be multiplied by both coverages. The adsorbate's atoms vibrate harmonically on a rigid slab, with imaginary modes and those under 50 cm⁻¹ raised to that, which understates the entropy of what is loosely bound.", "°C": [200, 300, 400], "forward": {"rev-vdW-DF2_zero_point_change_to_the_top_eV": -0.15, "rev-vdW-DF2_prefactor_over_the_top_at_300_°C_per_s": "7.0e+12", "log10_rate_constant_per_s": {"rev-vdW-DF2": [7.3, 8.3, 9.0], "r²SCAN+rVV10": [7.4, 8.4, 9.1], "optB88-vdW": [7.0, 8.1, 8.8], "RPBE": [7.0, 8.1, 8.8], "range": [0.4, 0.3, 0.3], "range_without_RPBE": [0.4, 0.3, 0.3]}}, "backward": {"rev-vdW-DF2_zero_point_change_to_the_top_eV": -0.01, "rev-vdW-DF2_prefactor_over_the_top_at_300_°C_per_s": "5.1e+12", "log10_rate_constant_per_s": {"rev-vdW-DF2": [1.9, 3.8, 5.1], "r²SCAN+rVV10": [0.8, 2.9, 4.4], "optB88-vdW": [1.4, 3.4, 4.8], "RPBE": [2.0, 3.9, 5.2], "range": [1.2, 1.0, 0.8], "range_without_RPBE": [1.1, 0.9, 0.7]}}}, "in_rev-vdW-DF2": {"apart": {"CH3CCHC(CH2)O*": "C to 1 Al (×2); O to 2 Al; C to 2 Al", "CH2CCHC(CH2)O*": "C to 1 Al (×4); O to 1 Al", "H*": "H to 1 Al"}, "along_the_path": {"before": {"eV_against_the_top_on_the_structures_mesh": -0.46, "parting_C9–H11_Å": 1.11, "bonded": "C to 1 Al (×3); O to 1 Al; C to 2 Al"}, "top": {"eV_against_the_top_on_the_structures_mesh": 0.0, "parting_C9–H11_Å": 1.49, "bonded": "C to 1 Al (×3); O to 1 Al; H to 1 Al"}, "after": {"eV_against_the_top_on_the_structures_mesh": -0.93, "parting_C9–H11_Å": 2.85, "bonded": "C to 1 Al (×4); O to 1 Al; H to 1 Al"}}, "at_the_top": {"bonds_to_the_slab_Å": {"C1–Al(s)": [2.1], "O5–Al(s)": [1.82], "C6–Al(s)": [2.23], "C8–Al(s)": [2.0], "H11–Al(s)": [1.79]}, "own_bonds_Å": {"C1–C4": 1.43, "C4–O5": 1.33, "C4–C6": 1.44, "C6–C8": 1.46, "C8–C9": 1.41}, "bader_charge_e": -2.77, "bader_charges_e": {"C1": -0.52, "C4": 0.61, "O5": -1.36, "C6": -0.41, "C8": -0.68, "C9": -0.07}, "work_function_eV": {"clean": 4.22, "with_it": 4.05}, "largest_move_of_a_slab_atom_Å": 0.19, "wavenumbers_cm-1": "1034i 107 142 156 247 261 309 360 394 409 455 522 542 605 668 716 755 874 886 909 973 1002 1016 1147 1168 1227 1316 1332 1385 1429 1443 2899 2967 2999 3000 3079", "structure_Å": "C1 0.00 0.00 2.12; H2 0.81 0.59 2.56; H3 -1.00 0.28 2.46; C4 0.24 -1.41 2.04; O5 -0.77 -2.21 1.72; C6 1.57 -1.97 2.09; H7 2.26 -1.44 2.78; C8 1.79 -3.38 1.80; C9 2.93 -3.96 2.39; H10 3.29 -3.58 3.35; H11 4.17 -3.51 1.69; H12 3.08 -5.05 2.28; Al(s) 0.06 0.21 0.03; Al(s) -1.49 -2.29 0.06; Al(s) 2.37 -1.55 0.05; Al(s) 0.93 -3.97 0.10; Al(s) 4.90 -3.12 0.10"}}, "run_times": ["a search for a fragment's poses with the learned potential PET-MAD (96 atoms): 777 s on 16 vCPUs (AMD EPYC).", "a search for a step's saddles with the learned potential PET-MAD (96 atoms): 1,392 s on 16 vCPUs (Intel Xeon).", "rev-vdW-DF2 search for a saddle and its ends in our DFT code, with the learned potential PET-MAD choosing the steps (96 atoms): 683 s on 16 vCPUs (AMD EPYC).", "rev-vdW-DF2 relaxation of a slab in our DFT code (84 atoms): 53 s on 16 vCPUs (Intel Xeon).", "rev-vdW-DF2 single point on a slab in our DFT code, with a search for lower electronic states, 3 runs (84 to 96 atoms): 25 to 516 s each on 16 vCPUs (AMD EPYC, Intel Xeon).", "r²SCAN+rVV10 single point on a slab in our DFT code, with a search for lower electronic states, 2 runs (84 to 96 atoms): 214 to 259 s each on 16 vCPUs (Intel Xeon).", "optB88-vdW single point on a slab in our DFT code, with a search for lower electronic states, 2 runs (84 to 96 atoms): 37 to 62 s each on 16 vCPUs (AMD EPYC).", "RPBE single point on a slab in our DFT code, with a search for lower electronic states, 2 runs (84 to 96 atoms): 41 to 58 s each on 16 vCPUs (Intel Xeon).", "searches for saddles and their ends with a learned potential, and not DFT (96 atoms): 25 s on one shared H100.", "rev-vdW-DF2 force constants of an adsorbate by finite differences in our DFT code, 2 runs (96 atoms): 418 to 569 s each on 16 vCPUs (AMD EPYC, Intel Xeon)."]}